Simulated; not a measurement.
{"subject": "A step of wet etching: the Ge–Si bond of Ge(OH)₃–SiH₃, attacked in water by HF₂⁻, with 3 further water molecules", "context": "The cluster is a free molecule that stands for one site of SiGe, with no lattice to hold it. The etchant is met in buffered and dilute HF. Clusters and etchants are crossed systematically, so this needn't be a workable etch, and one step's rate isn't a film's etch rate.", "cluster_smiles": "[OH][Ge:1]([OH])([OH])[SiH3:2]", "etchant_smiles": "[F-:3].F", "numbered_atoms": "1 is the centre, 2 leaves it, and 3 or an atom like it attacks. Protons on N, O, S and halogens are free to move, so the names are of the starting forms.", "total_charge": -1, "method": {"search": "A learned potential (OrbMol-v2), with a correction for the solvent that we fitted to DFT, searched at random for the complexes, intermediates and saddles, with protons passing directly or by way of the other molecules. It kept only paths on which the named etchant breaks the named bond, though a water may bind the centre too, and which leave the cluster's other bonds whole. So an attack by another of the molecules, on another bond or on a capping group may be faster. Most of that search ran on a quicker network that we taught to copy the potential, which then refined the lowest. All structures are closed shells, so no path by way of radicals, or of the solid's own electrons and holes, was searched.", "structures_and_vibrations": "B3LYP-D4 in PySCF, in a C-PCM continuum of water with SMD's radii (but at least 2 Å for metals), then converged the lowest candidates, followed each saddle downhill to both its ends by relaxations in short steps, and gave the vibrations, by differences of its forces. Its basis is def2-SVP on H to F, and def2-TZVP on heavier atoms without the main groups' f functions, with diffuse functions on N, chalcogens and halogens. Every structure, vibration and energy here is from DFT or beyond. ", "energies": "Final energies are single points by PySCF, in the def2-TZVPD basis with density fitting, in SMD's continuum of water at 25 °C, with SMD18's radii for Br and I and at least 2 Å for each metal. Elements past Kr have def2's scalar-relativistic core potentials, and there is no other relativity, no spin–orbit coupling and no counterpoise correction. The second continuum is C-PCM, with 1.2 times the van der Waals radii (1.32 Å for H, and at least 2.4 Å for metals) and no surface tensions. The values in a vacuum are on the same structures. There most ions with two or more negative charges don't bind their last electrons, which only the basis holds in. CCSD(T) is a composite estimate of its basis limit in a vacuum, with ωB97M-V's solvation energy added: Hartree–Fock in quadruple zeta, MP2's correlation extrapolated from triple and quadruple zeta (both by PySCF), and Psi4's DLPNO-CCSD(T) less its local MP2 in triple zeta, with its normal cut-offs, but for a tight one on pairs and looser ones on triples. The bases are jun-cc-pV(n+d)Z for H, B to F and Al to Cl, cc-pwCVnZ for the d block, and aug-cc-pwCVnZ less its highest diffuse shell for the heavier p block, with core potentials from Cu on. The d block's outer cores and the heavier p block's d shells are correlated, and other cores are frozen. On 14 small reactions of ours, the local approximation was 0.014 eV (0.6% of their mean size) from canonical CCSD(T) on average, and at most 0.04 eV (3%), and bound every complex a little too weakly.", "charges_and_bond_orders": "Charges, Wiberg's bond orders (both in intrinsic atomic orbitals) and frontier levels are ωB97M-V's in SMD. Atoms are numbered by their lines in that point's own structure, and angles are in degrees.", "free_energies": "A free energy adds to each method's energy the zero-point and thermal terms of a rigid rotor and harmonic oscillator, with Grimme's free-rotor entropy for soft modes, at 1 mol/L. Each state is the lowest arrangement that was found for it, with no symmetry number or entropy of conformers, so values are for one bond. Changes of conformer and of hydrogen bonds, the moves of protons away from an intermediate's centre or within the reactants' and products' complexes, and a metal's uptake of water are all taken to be fast.", "barriers_and_rates": "The barrier is the largest rise in free energy along the path, from the separate reactants, their complex, or any intermediate that is reached before that rise's top. B3LYP-D4, with estimated thermal terms, judges which minima off the path are so reached. But where such a minimum seemed deep enough to raise the barrier, and its way in lay within about 30 kJ/mol of that top, ωB97M-V at 25 °C settles it for all methods. Every method's barrier is along the path that is lowest by ωB97M-V, which needn't be its own lowest. Rates are Eyring's, with no tunnelling or recrossing. The continuum is that of pure water at 25 °C at every temperature, which is a rough stand-in for a hot or concentrated bath, and its own entropy is counted in the energy. Bringing molecules together costs a gas's entropy here, so a barrier from the separate reactants probably grows too fast with temperature, by roughly 15 kJ/mol in 100 K, and these rates give no reliable activation energy."}, "known_errors": "These calculations missed their check against measurements, in every method. On 31 measured rates of molecules in water, ωB97M-V's barriers are 13 kJ/mol (17%) off on average, which is over a hundredfold in rate. It orders 49 of 53 clearly different pairs of molecules' rates rightly, but its differences are about as far off as the measured ones are large. Against 19 etch rates of Si, Ge and their compounds, each taken as one site's barrier, it's 27 kJ/mol (30%) off, and orders only 16 of 21 clear pairs rightly, so it doesn't predict selectivities. Its 22 activation energies are 30 kJ/mol (51%) too low on average. No molecule tested an oxidation, fluoride's attack on Si, or any bond of Si or Ge but Si–O, and nothing tested HfO₂, ZrO₂, a low-k film or any III–V compound but AlN. For bonds of Ge, ωB97M-V rightly makes SiGe slower than Si in TMAH, but with a barrier 40 kJ/mol (46%) too high. That of Ge in H₂O₂ is 57 (83%) too high, which wrongly makes it slower than Si there, though it really etches far faster. In our own tests, three new searches in place of the one, with an earlier and less thorough way of following them up, moved 102 barriers by 4 kJ/mol (6%) on average, 13 of them by over 10, and by at most 26. Converging and vibrating the structures again in a triple-zeta basis on every atom moved 21 smaller cases' barriers by 1.2 kJ/mol (1.4%) on average, and by at most 4. The forces leave out the grid's response. Adding it, on a finer grid, moved 34 structures' free energies by 0.3 kJ/mol on average (0.4% of a typical barrier), and by at most 3.", "separate_reactants": {"about": "The zero of every level is the cluster alone at 1 mol/L, and the etchant together with its waters at 1 mol/L, each in the continuum. The etchant's waters are arranged as in a further search, for forms with fewer hydrogen bonds, whose softer vibrations lower the free energy. ", "cluster": {"centre": "Ge2", "centre's_charge": 1.35, "centre's_neighbours": [{"atoms": "Ge2–Si5", "group": "SiH₃, which leaves", "length_ang": 2.4, "bond_order": 0.9, "charge": 0.41}, {"atoms": "Ge2–O1", "group": "OH", "length_ang": 1.802, "bond_order": 0.75, "charge": -0.89, "hydrogen_bonds_accepted": 0, "angle_from_the_leaving_atom": 115}, {"atoms": "Ge2–O3", "group": "OH", "length_ang": 1.795, "bond_order": 0.76, "charge": -0.88, "hydrogen_bonds_accepted": 0, "angle_from_the_leaving_atom": 117}, {"atoms": "Ge2–O4", "group": "OH", "length_ang": 1.808, "bond_order": 0.73, "charge": -0.89, "hydrogen_bonds_accepted": 0, "angle_from_the_leaving_atom": 114}], "highest_filled_eV": -10.209, "lowest_empty_eV": 0.716}, "etchant_with_its_waters": {"molecules": "HF₂⁻ + 3 H₂O", "highest_filled_eV": -11.33, "imaginary_modes_counted_as_real_per_cm": ["52i"]}}, "mechanism": "associative: the centre takes a new group, and the bond breaks afterwards", "lowest_path_found": [{"point": "the reactants' complex", "molecules": "GeSiH₆O₃ + HF₂⁻ + 3 H₂O", "free_energy_at_25_C_kJ_per_mol": {"ωB97M-V": 20.8, "PBE0-D3(BJ)": 17.2, "r²SCAN-D4": 8.8, "LC-ωPBE-D3(BJ)": 27.1, "ωB97M-V in C-PCM": 12.4}, "energy_without_thermal_terms_by_ωB97M-V_kJ_per_mol": -60.9, "centre": "Ge2", "centre's_charge": 1.31, "centre's_neighbours": [{"atoms": "Ge2–Si5", "group": "SiH₃, which leaves", "length_ang": 2.389, "bond_order": 0.93, "charge": 0.43}, {"atoms": "Ge2–O1", "group": "OH", "length_ang": 1.798, "bond_order": 0.78, "charge": -0.9, "hydrogen_bonds_accepted": 0, "angle_from_the_leaving_atom": 111}, {"atoms": "Ge2–O3", "group": "OH", "length_ang": 1.798, "bond_order": 0.78, "charge": -0.9, "hydrogen_bonds_accepted": 0, "angle_from_the_leaving_atom": 111}, {"atoms": "Ge2–O4", "group": "OH", "length_ang": 1.81, "bond_order": 0.72, "charge": -0.87, "hydrogen_bonds_accepted": 1, "angle_from_the_leaving_atom": 114}]}, {"point": "saddle 1", "what": "Between the two ends of its descents, Ge2–F6 forms.", "unstable_mode_per_cm": "80i", "that_mode_mostly_changes": ["Ge2–F6"], "free_energy_at_25_C_kJ_per_mol": {"ωB97M-V": 51.5, "PBE0-D3(BJ)": 51.0, "r²SCAN-D4": 39.9, "LC-ωPBE-D3(BJ)": 58.5, "ωB97M-V in C-PCM": 41.7}, "energy_without_thermal_terms_by_ωB97M-V_kJ_per_mol": -34.3, "centre": "Ge2", "centre's_charge": 1.3, "centre's_neighbours": [{"atoms": "Ge2–Si5", "group": "SiH₃, which leaves", "length_ang": 2.375, "bond_order": 0.92, "charge": 0.45}, {"atoms": "Ge2–O1", "group": "OH", "length_ang": 1.813, "bond_order": 0.73, "charge": -0.86, "hydrogen_bonds_accepted": 1, "angle_from_the_leaving_atom": 119}, {"atoms": "Ge2–O3", "group": "OH", "length_ang": 1.826, "bond_order": 0.69, "charge": -0.85, "hydrogen_bonds_accepted": 1, "angle_from_the_leaving_atom": 119}, {"atoms": "Ge2–O4", "group": "OH", "length_ang": 1.823, "bond_order": 0.72, "charge": -0.9, "hydrogen_bonds_accepted": 0, "angle_from_the_leaving_atom": 108}, {"atoms": "Ge2–F6", "group": "F", "length_ang": 2.477, "bond_order": 0.14, "charge": -0.74, "hydrogen_bonds_accepted": 1, "angle_from_the_leaving_atom": 73}]}, {"point": "intermediate 1", "what": "an adduct", "molecules": "GeSiH₆O₃F⁻ + HF + 3 H₂O", "free_energy_at_25_C_kJ_per_mol": {"ωB97M-V": 29.0, "PBE0-D3(BJ)": 32.1, "r²SCAN-D4": 17.8, "LC-ωPBE-D3(BJ)": 38.2, "ωB97M-V in C-PCM": 20.1}, "energy_without_thermal_terms_by_ωB97M-V_kJ_per_mol": -52.4, "centre": "Ge2", "centre's_charge": 1.33, "centre's_neighbours": [{"atoms": "Ge2–Si5", "group": "SiH₃, which leaves", "length_ang": 2.389, "bond_order": 0.91, "charge": 0.42}, {"atoms": "Ge2–O1", "group": "OH", "length_ang": 1.821, "bond_order": 0.71, "charge": -0.85, "hydrogen_bonds_accepted": 1, "angle_from_the_leaving_atom": 123}, {"atoms": "Ge2–O3", "group": "OH", "length_ang": 1.824, "bond_order": 0.7, "charge": -0.84, "hydrogen_bonds_accepted": 1, "angle_from_the_leaving_atom": 122}, {"atoms": "Ge2–O4", "group": "OH", "length_ang": 1.957, "bond_order": 0.49, "charge": -0.8, "hydrogen_bonds_accepted": 1, "angle_from_the_leaving_atom": 99}, {"atoms": "Ge2–F6", "group": "F", "length_ang": 1.972, "bond_order": 0.39, "charge": -0.65, "hydrogen_bonds_accepted": 1, "angle_from_the_leaving_atom": 88}]}, {"point": "saddle 2", "what": "Between the two ends of its descents, Ge2–Si5 breaks.", "unstable_mode_per_cm": "60i", "that_mode_mostly_changes": ["Ge2–Si5"], "free_energy_at_25_C_kJ_per_mol": {"ωB97M-V": 158.4, "PBE0-D3(BJ)": 150.4, "r²SCAN-D4": 143.8, "LC-ωPBE-D3(BJ)": 175.0, "ωB97M-V in C-PCM": 145.9}, "energy_without_thermal_terms_by_ωB97M-V_kJ_per_mol": 84.4, "centre": "Ge2", "centre's_charge": 1.81, "centre's_neighbours": [{"atoms": "Ge2–Si5", "group": "SiH₃, which leaves", "length_ang": 3.662, "bond_order": 0.07, "charge": -0.27}, {"atoms": "Ge2–O1", "group": "OH", "length_ang": 1.772, "bond_order": 0.79, "charge": -0.85, "hydrogen_bonds_accepted": 0, "angle_from_the_leaving_atom": 75}, {"atoms": "Ge2–O3", "group": "OH", "length_ang": 1.777, "bond_order": 0.76, "charge": -0.85, "hydrogen_bonds_accepted": 1, "angle_from_the_leaving_atom": 65}, {"atoms": "Ge2–O4", "group": "OH", "length_ang": 1.764, "bond_order": 0.79, "charge": -0.86, "hydrogen_bonds_accepted": 1, "angle_from_the_leaving_atom": 95}, {"atoms": "Ge2–F7", "group": "F", "length_ang": 1.762, "bond_order": 0.62, "charge": -0.58, "hydrogen_bonds_accepted": 0, "angle_from_the_leaving_atom": 163}]}, {"point": "intermediate 2", "what": "an intermediate with the bond broken and a new group on the centre", "molecules": "GeH₃O₃F + SiH₃⁻ + HF + 3 H₂O", "free_energy_at_25_C_kJ_per_mol": {"ωB97M-V": 150.6, "PBE0-D3(BJ)": 140.9, "r²SCAN-D4": 133.0, "LC-ωPBE-D3(BJ)": 165.3, "ωB97M-V in C-PCM": 140.6}, "energy_without_thermal_terms_by_ωB97M-V_kJ_per_mol": 80.7, "centre": "Ge2", "centre's_charge": 1.82, "centre's_neighbours": [{"atoms": "Ge2–Si5", "group": "SiH₃, which leaves", "length_ang": 4.27, "bond_order": 0, "charge": -0.22}, {"atoms": "Ge2–O1", "group": "OH", "length_ang": 1.762, "bond_order": 0.81, "charge": -0.89, "hydrogen_bonds_accepted": 0, "angle_from_the_leaving_atom": 146}, {"atoms": "Ge2–O3", "group": "OH", "length_ang": 1.761, "bond_order": 0.81, "charge": -0.89, "hydrogen_bonds_accepted": 0, "angle_from_the_leaving_atom": 75}, {"atoms": "Ge2–O4", "group": "OH", "length_ang": 1.76, "bond_order": 0.81, "charge": -0.86, "hydrogen_bonds_accepted": 1, "angle_from_the_leaving_atom": 43}, {"atoms": "Ge2–F6", "group": "F", "length_ang": 1.767, "bond_order": 0.61, "charge": -0.58, "hydrogen_bonds_accepted": 0, "angle_from_the_leaving_atom": 107}]}, {"point": "saddle 3", "what": "Between the two ends of its descents, H21 moves from O9 to O10 and H22 moves from O10 to Si5.", "unstable_mode_per_cm": "1186i", "that_mode_mostly_changes": ["O10–H22", "Si5–H22"], "free_energy_at_25_C_kJ_per_mol": {"ωB97M-V": 171.5, "PBE0-D3(BJ)": 154.7, "r²SCAN-D4": 140.1, "LC-ωPBE-D3(BJ)": 178.0, "ωB97M-V in C-PCM": 161.1}, "energy_without_thermal_terms_by_ωB97M-V_kJ_per_mol": 108.2, "centre": "Ge2", "centre's_charge": 1.83, "centre's_neighbours": [{"atoms": "Ge2–Si5", "group": "SiH₃, which leaves", "length_ang": 4.572, "bond_order": 0, "charge": -0.01}, {"atoms": "Ge2–O1", "group": "OH", "length_ang": 1.749, "bond_order": 0.84, "charge": -0.9, "hydrogen_bonds_accepted": 0, "angle_from_the_leaving_atom": 134}, {"atoms": "Ge2–O3", "group": "OH", "length_ang": 1.779, "bond_order": 0.75, "charge": -0.83, "hydrogen_bonds_accepted": 1, "angle_from_the_leaving_atom": 47}, {"atoms": "Ge2–O4", "group": "OH", "length_ang": 1.752, "bond_order": 0.84, "charge": -0.9, "hydrogen_bonds_accepted": 0, "angle_from_the_leaving_atom": 68}, {"atoms": "Ge2–F6", "group": "F", "length_ang": 1.764, "bond_order": 0.62, "charge": -0.58, "hydrogen_bonds_accepted": 0, "angle_from_the_leaving_atom": 120}], "other_changing_bonds": [{"atoms": "Si5–H22", "length_ang": 1.853, "bond_order": 0.54}, {"atoms": "O9–H21", "length_ang": 1.043, "bond_order": 0.62}, {"atoms": "O10–H21", "length_ang": 1.492, "bond_order": 0.22}, {"atoms": "O10–H22", "length_ang": 1.23, "bond_order": 0.4}]}, {"point": "the products' complex", "molecules": "GeH₃O₃F + SiH₄ + F⁻ + 3 H₂O", "free_energy_at_25_C_kJ_per_mol": {"ωB97M-V": 6.3, "PBE0-D3(BJ)": 16.0, "r²SCAN-D4": -0.7, "LC-ωPBE-D3(BJ)": 14.6, "ωB97M-V in C-PCM": -4.5}, "energy_without_thermal_terms_by_ωB97M-V_kJ_per_mol": -63.3, "centre": "Ge2", "centre's_charge": 1.82, "centre's_neighbours": [{"atoms": "Ge2–Si5", "group": "SiH₄, which leaves", "length_ang": 4.254, "bond_order": 0, "charge": 0.57}, {"atoms": "Ge2–O1", "group": "OH", "length_ang": 1.754, "bond_order": 0.83, "charge": -0.91, "hydrogen_bonds_accepted": 0}, {"atoms": "Ge2–O3", "group": "OH", "length_ang": 1.76, "bond_order": 0.81, "charge": -0.9, "hydrogen_bonds_accepted": 0}, {"atoms": "Ge2–O4", "group": "OH", "length_ang": 1.76, "bond_order": 0.81, "charge": -0.89, "hydrogen_bonds_accepted": 0}, {"atoms": "Ge2–F6", "group": "F", "length_ang": 1.768, "bond_order": 0.61, "charge": -0.59, "hydrogen_bonds_accepted": 0}]}], "barrier": {"at_25_C_kJ_per_mol": {"ωB97M-V": 171.5, "PBE0-D3(BJ)": 154.7, "r²SCAN-D4": 143.8, "LC-ωPBE-D3(BJ)": 178.0, "ωB97M-V in C-PCM": 161.1}, "range_over_the_methods_kJ_per_mol": 34.2, "that_range_as_percent_of_ωB97M-V's_barrier": 20, "by_ωB97M-V_it_runs": "from the separate reactants to saddle 3", "its_parts_by_ωB97M-V_kJ_per_mol": {"energy_in_a_vacuum": 5.0, "the_continuum": 103.2, "zero_point_energy": -4.6, "thermal_enthalpy": -10.6, "minus_T_times_entropy": 78.5}, "the_same_rise_by_the_structures'_B3LYP-D4_kJ_per_mol": 173.2}, "rates": [{"celsius": 25, "barrier_by_ωB97M-V_kJ_per_mol": 171.5, "log10_of_the_rate_per_second_with_1_mol_per_L_of_etchant": {"ωB97M-V": -17.3, "PBE0-D3(BJ)": -14.3, "r²SCAN-D4": -12.4, "LC-ωPBE-D3(BJ)": -18.4, "ωB97M-V in C-PCM": -15.4}, "log10_of_the_dilute_rate_constant_from_the_separate_reactants_by_ωB97M-V_L_per_mol_s": -17.3}, {"celsius": 80, "barrier_by_ωB97M-V_kJ_per_mol": 185.3, "log10_of_the_rate_per_second_with_1_mol_per_L_of_etchant": {"ωB97M-V": -14.5, "PBE0-D3(BJ)": -12.1, "r²SCAN-D4": -10.3, "LC-ωPBE-D3(BJ)": -15.5, "ωB97M-V in C-PCM": -13.0}}], "other_minima": [{"point": "intermediate 3", "what": "an adduct", "molecules": "GeSiH₇O₃F + F⁻ + 3 H₂O", "free_energy_at_25_C_kJ_per_mol": {"ωB97M-V": 32.0, "PBE0-D3(BJ)": 36.8, "r²SCAN-D4": 23.4, "LC-ωPBE-D3(BJ)": 42.0, "ωB97M-V in C-PCM": 24.4}, "energy_without_thermal_terms_by_ωB97M-V_kJ_per_mol": -56.6, "centre": "Ge2", "centre's_charge": 1.34, "centre's_neighbours": [{"atoms": "Ge2–Si5", "group": "SiH₃, which leaves", "length_ang": 2.39, "bond_order": 0.91, "charge": 0.41}, {"atoms": "Ge2–O1", "group": "OH", "length_ang": 1.796, "bond_order": 0.77, "charge": -0.9, "hydrogen_bonds_accepted": 0, "angle_from_the_leaving_atom": 124}, {"atoms": "Ge2–O3", "group": "OH", "length_ang": 1.82, "bond_order": 0.71, "charge": -0.85, "hydrogen_bonds_accepted": 1, "angle_from_the_leaving_atom": 123}, {"atoms": "Ge2–O4", "group": "OH₂", "length_ang": 2.14, "bond_order": 0.34, "charge": -0.74, "hydrogen_bonds_accepted": 0, "angle_from_the_leaving_atom": 91}, {"atoms": "Ge2–F6", "group": "F", "length_ang": 1.883, "bond_order": 0.47, "charge": -0.66, "hydrogen_bonds_accepted": 0, "angle_from_the_leaving_atom": 92}]}], "net_reaction": {"about": "That bond's reaction with the neutral reagent, between separate molecules in the continuum with no explicit water, each at 1 mol/L but for water, which is pure. Against eight measured equilibria, ωB97M-V's net reactions are 28 kJ/mol (109%) too favourable for the four in which HF replaces a borate's OH, and 6 (47%) off on average for the rest. Against the NBS tables (Wagman et al., J. Phys. Chem. Ref. Data 11, Suppl. 2, 1982), ωB97M-V in SMD hydrates a lone HF 14 kJ/mol (43%) too weakly, and a water 4 kJ/mol (16%) too strongly, which by itself makes the side with HF too high.", "smiles": "F + [OH][Ge]([OH])([OH])[SiH3] >> [OH][Ge]([OH])([OH])[F] + [SiH4]", "free_energy_at_25_C_kJ_per_mol": {"ωB97M-V": -53.8, "PBE0-D3(BJ)": -39.1, "r²SCAN-D4": -53.0, "LC-ωPBE-D3(BJ)": -48.1, "CCSD(T)": -46.5, "ωB97M-V in C-PCM": -54.9}, "energy_without_thermal_terms_by_ωB97M-V_kJ_per_mol": -44.2}, "other_saddles_or_held_points": {"about": "These are the structures' own B3LYP-D4 energies, with no thermal terms, above the reactants' complex. None is on the paths above.", "list": [{"between": ["the reactants' complex", "intermediate 3"], "is_a_saddle": true, "energy_kJ_per_mol": 36.9, "changing_bonds_ang": ["Ge–F 2.71", "O–H 1.44", "F–H 1.00"]}, {"between": ["the reactants' complex", "an adduct"], "is_a_saddle": true, "energy_kJ_per_mol": 55.3, "changing_bonds_ang": ["Ge–O 1.96", "Ge–O 2.31", "O–H 1.23", "F–H 1.12"]}, {"between": ["the reactants' complex", "a side reaction's product"], "is_a_saddle": true, "energy_kJ_per_mol": 55.3, "changing_bonds_ang": ["Ge–O 1.95", "Ge–O 2.32", "O–H 1.24", "F–H 1.11", "F–H 1.45", "O–H 1.03"]}, {"between": ["intermediate 3", "intermediate 2"], "is_a_saddle": true, "energy_kJ_per_mol": 179.9, "changing_bonds_ang": ["Ge–Si 3.66", "O–H 1.46", "F–H 1.00"]}, {"between": ["the products' complex", "intermediate 1"], "is_a_saddle": true, "energy_kJ_per_mol": 184.4, "changing_bonds_ang": ["Ge–Si 3.37", "Si–H 2.38", "F–H 1.09", "O–H 1.28"]}]}, "starts_in_the_search": 7943, "series": ["Ge–SiH₃, with OH or SiH₃ on the centre, in which what changes is the number of SiH₃ groups on the centre", "Ge–SiH₃, with H or OH on the centre, in which what changes is the number of OH groups on the centre", "Ge–SiH₃, with OH or F on the centre, in which what changes is the number of F groups on the centre", "M(OH)₃–M′H₃, in which what changes is the elements M and M′", "Ge(OH)₃–SiH₃ with each etchant"], "structures_ang": {"the separate cluster": ["O -1.385 -1.308 1.090", "Ge -0.523 0.125 0.419", "O -1.978 1.059 -0.066", "O 0.119 1.086 1.810", "Si 1.091 -0.348 -1.293", "H -0.780 -2.038 1.298", "H -1.753 1.912 -0.469", "H 1.022 0.824 2.055", "H 0.416 -1.147 -2.342", "H 2.199 -1.111 -0.672", "H 1.572 0.945 -1.831"], "the reactants' complex": ["O 1.538 0.917 0.243", "Ge 1.011 -0.688 0.860", "O 1.305 -1.943 -0.393", "O -0.791 -0.641 1.026", "Si 2.154 -1.237 2.884", "F 0.345 -0.962 -2.782", "F 0.673 1.254 -2.321", "O -1.804 1.898 1.182", "O -1.924 1.753 -1.550", "O -2.083 -1.059 -1.400", "H 1.216 1.092 -0.672", "H 0.964 -1.667 -1.273", "H -1.121 0.281 1.192", "H 3.608 -1.303 2.609", "H 1.650 -2.548 3.354", "H 1.856 -0.178 3.876", "H -1.669 -1.006 -0.506", "H -1.137 2.547 1.453", "H -1.846 1.967 0.193", "H -0.990 1.738 -1.850", "H -2.160 0.796 -1.549", "H 0.517 0.137 -2.583", "H -1.311 -1.147 -1.995"], "saddle 1": ["O -0.545 1.028 -0.688", "Ge -0.595 -0.773 -0.894", "O 0.615 -1.526 0.247", "O 0.323 -0.906 -2.463", "Si -2.699 -1.837 -1.183", "F -1.678 -0.874 1.331", "F 1.646 1.305 2.812", "O 1.969 1.994 -1.100", "O -1.039 1.504 1.997", "O 2.565 0.242 0.877", "H -0.744 1.307 0.240", "H 0.109 -1.589 1.081", "H 2.483 0.897 0.133", "H -3.769 -0.898 -0.780", "H -2.879 -2.191 -2.616", "H -2.728 -3.075 -0.374", "H 1.167 -0.426 -2.432", "H 2.265 1.740 -1.987", "H 1.025 1.694 -1.045", "H -1.322 0.549 1.878", "H -0.133 1.459 2.360", "H 1.905 -0.466 0.640", "H 2.061 0.842 1.968"], "intermediate 1": ["O 0.782 0.100 1.383", "Ge -0.520 -0.764 0.448", "O -0.651 -0.267 -1.302", "O -1.697 0.716 0.950", "Si -1.785 -2.575 1.359", "F 0.845 -2.078 -0.101", "F -1.126 2.986 0.650", "O -0.037 2.391 -1.805", "O 2.287 1.727 -0.378", "O 2.921 -0.843 -1.414", "H 1.526 -0.511 1.511", "H -0.103 -0.856 -1.846", "H -2.593 0.606 0.596", "H -1.976 -3.595 0.299", "H -1.001 -3.153 2.478", "H -3.102 -2.109 1.855", "H -1.381 1.933 0.792", "H 1.584 2.063 -0.979", "H -0.281 1.439 -1.724", "H 1.771 1.261 0.316", "H -0.443 2.785 -1.004", "H 2.210 -1.342 -0.960", "H 2.768 0.085 -1.127"], "saddle 2": ["O -3.186 -0.322 -0.370", "Ge -1.502 -0.753 -0.712", "O -0.606 -1.576 0.583", "O -0.591 0.459 -1.614", "Si -1.373 1.024 2.487", "F 2.965 0.415 0.651", "F -1.720 -2.005 -1.932", "O 0.913 2.062 -0.116", "O 1.597 -0.894 -2.749", "O 2.062 -1.627 -0.189", "H -3.242 0.140 0.488", "H -0.713 -0.937 1.357", "H -0.044 1.069 -1.029", "H -0.620 2.325 2.214", "H -1.004 0.883 3.954", "H -2.754 1.637 2.668", "H 1.288 -1.592 -3.346", "H 0.396 2.194 0.701", "H 1.685 1.526 0.170", "H 1.940 -1.458 -1.164", "H 0.790 -0.384 -2.511", "H 1.140 -1.690 0.162", "H 2.579 -0.497 0.295"], "intermediate 2": ["O -1.630 -2.025 -1.639", "Ge -0.477 -2.036 -0.307", "O 1.203 -1.797 -0.778", "O -1.042 -1.054 1.040", "Si 1.253 0.192 2.899", "F -0.522 -3.726 0.204", "F -1.131 0.040 -3.256", "O -0.502 1.682 -1.679", "O -2.195 1.337 0.352", "O 1.843 0.844 -0.576", "H -1.464 -1.277 -2.268", "H 1.476 -0.844 -0.723", "H 2.674 1.159 -0.966", "H 0.949 1.129 4.059", "H 2.396 -0.582 3.539", "H 2.126 1.174 2.106", "H -0.280 -0.719 1.674", "H 0.372 1.429 -1.286", "H -1.162 1.612 -0.928", "H -3.108 1.195 0.057", "H -1.870 0.446 0.631", "H 1.920 1.017 0.386", "H -0.830 0.803 -2.539"], "saddle 3": ["O 0.728 -1.765 2.383", "Ge -0.593 -1.726 1.238", "O -1.361 -0.122 1.308", "O -0.302 -2.329 -0.381", "Si -1.928 1.223 -1.991", "F -1.762 -2.858 1.919", "F 2.935 -1.030 1.355", "O 0.393 2.013 1.306", "O 2.194 0.704 -0.102", "O 0.689 -0.386 -1.821", "H 1.613 -1.486 1.977", "H -1.918 0.078 0.528", "H 0.107 -1.625 -0.986", "H -2.825 0.881 -0.809", "H -2.906 1.010 -3.124", "H -1.923 2.731 -1.887", "H 1.553 1.258 0.445", "H -0.267 1.287 1.403", "H 0.679 2.222 2.209", "H 2.554 -0.090 0.555", "H 1.617 0.263 -0.850", "H -0.327 0.291 -1.967", "H 1.050 -0.545 -2.708"], "the products' complex": ["O -0.332 0.630 2.445", "Ge 0.661 1.604 1.376", "O -0.226 2.498 0.147", "O 2.108 0.823 0.746", "Si 1.209 -0.017 -2.518", "F 1.281 2.912 2.393", "F -0.520 -1.788 1.730", "O 1.943 -1.839 0.976", "O -2.195 -1.470 -0.209", "O -2.343 1.173 -0.803", "H -0.405 -0.343 2.163", "H -1.013 1.987 -0.201", "H 2.074 -0.175 0.821", "H 1.377 1.455 -2.499", "H 0.760 -0.434 -3.872", "H 2.505 -0.674 -2.219", "H -3.045 -1.828 0.088", "H 0.980 -1.904 1.240", "H 2.004 -2.272 0.112", "H -1.562 -1.626 0.550", "H -2.310 0.208 -0.566", "H 0.196 -0.428 -1.522", "H -3.147 1.509 -0.379"], "intermediate 3": ["O 1.567 -0.645 -0.194", "Ge -0.048 -1.325 -0.587", "O -0.659 -0.810 -2.222", "O -1.035 0.460 0.060", "Si -1.351 -2.638 0.928", "F 0.757 -2.856 -1.331", "F -0.064 2.671 -0.709", "O 0.452 1.637 -3.085", "O -0.321 0.870 2.662", "O 1.635 1.886 1.037", "H 1.554 0.233 0.250", "H -0.435 -1.501 -2.866", "H -0.916 0.563 1.040", "H -0.424 -3.533 1.661", "H -2.100 -1.787 1.881", "H -2.293 -3.446 0.116", "H -0.684 1.335 -0.318", "H -0.038 0.042 3.080", "H 0.090 0.747 -2.887", "H 0.501 1.262 2.286", "H 0.304 2.116 -2.232", "H 2.456 2.397 1.082", "H 1.052 2.324 0.349"]}, "run_times": ["search by a learned potential (OrbMol-v2) plus a model of solvation, 3 runs (11 to 23 atoms): 84 to 1,570 s each on 16 vCPUs (AMD EPYC).", "convergence of saddles, with the descents to their ends, by B3LYP-D4 in C-PCM water, in PySCF, 11 runs (23 atoms): 89 to 1,013 s each on 8 vCPUs (AMD EPYC).", "relaxation of the lowest candidates by B3LYP-D4 in C-PCM water, in PySCF, 5 runs (23 atoms): 274 to 593 s each on 8 vCPUs (AMD EPYC, Intel Xeon).", "vibrations by B3LYP-D4 in C-PCM water, in PySCF, 8 runs (23 atoms): 535 to 684 s each on 16 vCPUs (AMD EPYC, Intel Xeon).", "relaxation of the lowest candidates by B3LYP-D4 in C-PCM water, in PySCF, 5 runs (2 to 12 atoms): 12 to 108 s each on 4 vCPUs (AMD EPYC).", "vibrations by B3LYP-D4 in C-PCM water, in PySCF, 5 runs (2 to 12 atoms): 7 to 236 s each on 4 vCPUs (AMD EPYC).", "search by a learned potential (OrbMol-v2) plus a model of solvation, 3 runs (2 to 8 atoms): 11 to 182 s each on 4 vCPUs (AMD EPYC).", "def2-TZVPD single points in PySCF, in four functionals in SMD water, and in ωB97M-V also in C-PCM and a vacuum, 13 runs (2 to 23 atoms): 11 to 936 s each on 4 vCPUs (AMD EPYC, Intel Xeon)."]}